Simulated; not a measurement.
{"formula": "H4B2O4", "space_group": "P2_1/c", "property": "relaxed structure and ground state", "method": {"name": "r²SCAN+D3", "program": "dft", "in_general": "The crystal is relaxed with density functional theory in a plane-wave PAW code, using r²SCAN+D3, with spin. That is r²SCAN, a meta-GGA functional, with the D3(BJ) correction for dispersion forces. DFT starts from a learned potential's guess (PET-MAD or PET-OMat) where that lies near the starting structure, and from the starting structure too where the guess goes far. A few collinear magnetic orders are tried wherever a moment survives, and the relaxation keeps the starting symmetry unless such an order lowers it. All this is at 0 K, for perfectly ordered crystals, without zero-point energy, spin–orbit coupling or a Hubbard U. D3 adds an attraction between pairs of atoms, whose strength goes by their elements and their numbers of neighbours. It is used with Becke–Johnson damping and without its three-body term. D4 has one, but its pair terms differ too, since they depend on charges and have other fitted numbers. In the binding between layers, chains or molecules, that difference outweighed the triples in about half of 38 crystals that we compared. For some elements the pairs' strength can change abruptly with the number of neighbours, which put steps of up to 75 meV per atom in the energies of their measured crystals as we scaled the cells. Such steps turned up with Cr, Mn, Fe, Co, Ni, Ge, Mo, Tc, Ru, Pd, In, Sn, W, Re, Tl and Pb, though seldom with some of them."}, "notes": ["Its formula, as written here, counts as 2 formula units."], "values": {"volume_Å3_per_atom": 8.55, "density_g_per_cm3": 1.74, "formation_energy_eV_per_atom": -1.434, "band_gap_eV": 5.19, "least_direct_gap_eV": 5.2, "magnetic_order": "none"}, "structure": {"cell": {"a": 7.174, "b": 7.62, "c": 6.86, "beta": 114.27}, "sites": [["H", "4e", 0.066, 0.2011, 0.0604], ["H", "4e", 0.2036, 0.5649, 0.699], ["H", "4e", 0.333, 0.6192, 0.3472], ["H", "4e", 0.3793, 0.1606, 0.883], ["B", "4e", 0.0794, 0.5766, 0.0857], ["B", "4e", 0.4244, 0.0824, 0.4229], ["O", "4e", 0.0534, 0.7456, 0.5616], ["O", "4e", 0.2467, 0.056, 0.2444], ["O", "4e", 0.2489, 0.5222, 0.2591], ["O", "4e", 0.4778, 0.2467, 0.9775]], "relaxed_in": "r²SCAN+D3", "starting_structure": "a measured one from the Crystallography Open Database", "before_relaxation": {"space_group": "P2_1/c", "cell": {"a": 7.409, "b": 7.666, "c": 7.042, "beta": 116.04}, "sites": [["H", "4e", 0.048, 0.211, 0.042], ["H", "4e", 0.208, 0.546, 0.708], ["H", "4e", 0.328, 0.605, 0.334], ["H", "4e", 0.392, 0.176, 0.901], ["B", "4e", 0.08, 0.5763, 0.0839], ["B", "4e", 0.4235, 0.0816, 0.4243], ["O", "4e", 0.0537, 0.7468, 0.5591], ["O", "4e", 0.2462, 0.0551, 0.2479], ["O", "4e", 0.2498, 0.5226, 0.2543], ["O", "4e", 0.4758, 0.2485, 0.9797]]}}, "measured": ["Measured at an unlisted temperature: a = 7.409 Å, b = 7.666 Å, c = 7.042 Å and β = 116.04° (Baber et al., New Journal of Chemistry, 2003; COD 7050579). The relaxed volume is 4.9% smaller. In the measured cell, the relaxed fractional coordinates put every atom but H within 0.04 Å of its measured place, and every H within 0.17 Å. A measured place of H is often rough, above all where it was found with X-rays, which hardly see H and put it too near the atom that it is bonded to."], "notes_on_the_results": {"notes": ["Relaxed H₄B₂O₄ (its formula unit is taken as H₂BO₂): space group P2_1/c, 40 atoms in the primitive cell, 8.55 Å³ per atom, 1.74 g/cm³", "Neighbours: H1 and H2 have 1 O at 0.98 Å, and face 1 O at 1.76 to 1.78 Å (O–H···O 161 to 162°). H3 and H4 have 1 O at 0.99 Å, and face 1 O at 1.70 Å (O–H···O 166 to 167°). B1 and B2 have 2 O at 1.37 Å (116° apart) and 1 B at 1.71 to 1.72 Å. O1, O2, O3 and O4 have 1 H at 0.98 to 0.99 Å and 1 B at 1.37 Å.", "The strongest bonds, judged by their lengths, form separate H₄B₂O₄ groups, and the shortest contact between those is H–O at 1.70 Å. Between atoms other than H it is O–O at 2.67 Å.", "DFT ends in this structure both from the starting structure and from a learned potential's guess.", "Formation energy: −1.434 eV per atom, from H₂ molecules, α-rhombohedral B (space group R-3m) and O₂ molecules.", "Magnetism: no moments survive from a start with parallel spins.", "Band gap (r²SCAN+D3): 5.19 eV, indirect, from a point near k = (0.17, 0, −0.38) to Γ. The least direct gap is 5.20 eV, at Γ. Here k is in the reciprocal axes of the conventional cell."]}, "run_times": {"this_calculation": ["The learned potential PET-MAD, first guess at the structure, which DFT may not use (40 atoms): 18 s on 4 vCPUs (AMD EPYC).", "r²SCAN+D3 single point, 2 runs (40 atoms, 36 k-points, spin-polarised): 5 s each on 16 vCPUs (AMD EPYC).", "r²SCAN+D3 relaxation, 4 runs (40 atoms): from 5 s (20 k-points, 6 steps) to 13 s (36 k-points, 10 steps) on 16 vCPUs, summing to 34 s.", "r²SCAN+D3 single point with band energies, 2 runs (40 atoms, 36 k-points): 4 s (bands at 15 k-points) and 8 s (bands at 89 k-points) on 16 vCPUs (AMD EPYC).", "s-dftd3, D3 dispersion energies at several volumes (40 atoms): 1 s on 4 vCPUs (Intel Xeon).", "Together these used 16 vCPU-minutes."]}}